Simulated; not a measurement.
{"series": "Hyperfine couplings: single H atoms in oxygen vacancies in amorphous InGaZnO₄ of low density (4.75 g/cm³)", "what_changes": "the site", "about": "These values are gathered from the members' own records, and the series may have further members that aren't given here. A pair of members is compared in the methods that have both. The methods disagree on it if two put it in opposite orders, each by more than any stated margin, and it's otherwise too close to tell if one is within that margin. Signs are counted likewise. A percentage is null where the mean size is within the margin. Agreement between methods doesn't show that they're right.", "quantities": [{"quantity": "the standard deviation of the whole ESR pattern at charge 0 (with one electron trapped on metals), in mT", "methods_and_checks": ["Plane-wave PAW DFT in VASP 6.6.1, with the potentials In_d, Ga_d_GW, Zn, O and H, at 450 eV, in a periodic amorphous cell of about 72 metal atoms, made self-consistent at the one k-point (¼, ¼, ¼). Each run begins with a rough one in PBEsol, which in a charged cell gives a BRMIX warning, as it starts from neutral atoms. Every run is a single point at a structure that r²SCAN relaxed in our DFT code, in a cell that a learned potential had quenched. A defect's structure is a minimum from a search about one site. It needn't be the lowest there, nor its charge the stable one. The cell has one defect for about 100 O, and a uniform background cancels any charge. Its O are matched to the perfect film's by the least movement, which also names any vacant site, and a distance from the defect is from the nearest of that site and its H. r²SCAN and LAK are meta-GGAs, and HSE06 is a screened hybrid. A hyperfine coupling, as ESR or ENDOR sees it, is between the cell's one unpaired electron and a nucleus, with the atoms at rest, scalar relativity and no spin–orbit coupling. It has an isotropic (Fermi contact) part and a dipolar one, and its principal values include both. The core's polarisation is included for O, and left out for the metals. The nuclear g-factors are 5.586 for ¹H, −0.758 for ¹⁷O, 1.231 for ¹¹⁵In, 1.344 for ⁶⁹Ga and 0.350 for ⁶⁷Zn, from PySCF's table. An atom's spin is that within its own sphere, so the atoms' spins add up to less than one, and H's small sphere holds only about 37% of a neutral H atom's. The spread is the share of the atoms over which the spin lies, by the participation ratio of their spins' sizes. The pattern's standard deviation is that in field of all the ESR lines together, resolved splittings included, from the couplings of all the cell's In, Ga and H, taken as those isotopes, over all directions, at a g of 2 and in a much greater field. It isn't one line's width, and where one nucleus gives most of it, ESR may see separate lines. In, Ga and Zn count as bonded to O within 2.65, 2.35 and 2.5 Å, and to H within 2.45, 2.2 and 2.25, and H to O within 1.3. Such a form is almost never the stable one, and many sites have none. Of about 2,100, 99% lay over the mean of the two neighbouring charges in HSE06, and a neutral H atom by 1.7 to 3.2 eV. In eight small radicals in r²SCAN, each element's largest principal values were on average within 3% of those of PySCF with all electrons. In another, whose spin lies in a p orbital of O, r²SCAN's isotropic part there was 50% too large, and HSE06's 4%. At a Zn with spin in its d shell, the core's term that is left out can exceed the isotropic coupling. In six defects' cells in r²SCAN, four k-points moved the largest isotropic coupling by at most 3%, though in three the gap closed, so a larger cell, which wasn't tried, might not hold the electron so. LAK's and HSE06's values are at r²SCAN's structure, and would differ at their own. No second code has repeated a film. Against the largest principal values at ten nuclei, of interstitial Zn in ZnSe, H in CaF₂, muonium in MgO and the radicals ZnH, GaO and InO, HSE06's median miss was 5%, with eight within 30%, which passes our bars of 15% and three quarters. r²SCAN's was 5%, and LAK's 6%. But the only Ga and In among them, in GaO and InO, were 46 and 68% too small in HSE06, 30 and 44% in r²SCAN, and 10 and 12% in LAK. We found no measured coupling of a vacancy, or in a film."], "members": [{"member": "cell 1, site 143", "note": "Its form is shallow in r²SCAN, and may ionise in a larger cell.", "r²SCAN": 50.0, "LAK": 42.8, "HSE06": 60.0}, {"member": "cell 1, site 149", "note": "Its form is shallow in r²SCAN, and may ionise in a larger cell.", "r²SCAN": 297.5, "LAK": 295.2, "HSE06": 317.6}, {"member": "cell 2, site 110", "note": "Its form is shallow in r²SCAN, and may ionise in a larger cell.", "r²SCAN": 127.7, "LAK": 118.8, "HSE06": 132.7}, {"member": "cell 2, site 127", "r²SCAN": 556.9, "LAK": 559.2, "HSE06": 576.7}, {"member": "cell 2, site 135", "r²SCAN": 705.5, "LAK": 715.5, "HSE06": 722.1}, {"member": "cell 3, site 119", "note": "Its form is a separate and much higher structure."}, {"member": "cell 3, site 133", "note": "Its form is shallow in r²SCAN, and may ionise in a larger cell.", "r²SCAN": 93.0, "LAK": 88.7, "HSE06": 97.1}, {"member": "cell 3, site 135", "r²SCAN": 663.5, "LAK": 691.9, "HSE06": 696.4}, {"member": "cell 4, site 149", "note": "Its form is shallow in r²SCAN, and may ionise in a larger cell. Its form lies over another that a wider search found at its site.", "r²SCAN": 442.8, "LAK": 435.4, "HSE06": 493.0}, {"member": "cell 4, site 166", "note": "Its form lies over another that a wider search found at its site."}, {"member": "cell 4, site 97", "r²SCAN": 766.7, "LAK": 782.4, "HSE06": 784.4}, {"member": "cell 5, site 116", "note": "Its form is shallow in r²SCAN, and may ionise in a larger cell.", "r²SCAN": 314.3, "LAK": 301.8, "HSE06": 327.1}, {"member": "cell 5, site 150", "r²SCAN": 668.8, "LAK": 676.0, "HSE06": 689.7}, {"member": "cell 5, site 161", "r²SCAN": 802.8, "LAK": 813.0, "HSE06": 841.3}, {"member": "cell 6, site 102", "r²SCAN": 715.4, "LAK": 727.8, "HSE06": 744.3}, {"member": "cell 6, site 164", "note": "Its form is a separate and much higher structure."}, {"member": "cell 6, site 84", "note": "Its form lies over another that a wider search found at its site."}, {"member": "cell 7, site 130"}, {"member": "cell 7, site 148", "note": "Its form lies over another that a wider search found at its site.", "r²SCAN": 728.4, "LAK": 736.0, "HSE06": 750.7}, {"member": "cell 7, site 149", "r²SCAN": 451.5, "LAK": 462.6, "HSE06": 483.0}, {"member": "cell 8, site 141"}, {"member": "cell 8, site 152", "note": "Its form lies over another that a wider search found at its site.", "r²SCAN": 493.1, "LAK": 494.9, "HSE06": 518.9}, {"member": "cell 8, site 152, from a later search", "note": "Its form is shallow in r²SCAN, and may ionise in a larger cell.", "r²SCAN": 705.6, "LAK": 712.2, "HSE06": 740.4}, {"member": "cell 8, site 99", "note": "Its form is shallow in r²SCAN, and may ionise in a larger cell."}]}, {"quantity": "¹H's isotropic coupling at an H that isn't a hydroxyl's at charge 0 (with one electron trapped on metals), in MHz", "methods_and_checks": ["Plane-wave PAW DFT in VASP 6.6.1, with the potentials In_d, Ga_d_GW, Zn, O and H, at 450 eV, in a periodic amorphous cell of about 72 metal atoms, made self-consistent at the one k-point (¼, ¼, ¼). Each run begins with a rough one in PBEsol, which in a charged cell gives a BRMIX warning, as it starts from neutral atoms. Every run is a single point at a structure that r²SCAN relaxed in our DFT code, in a cell that a learned potential had quenched. A defect's structure is a minimum from a search about one site. It needn't be the lowest there, nor its charge the stable one. The cell has one defect for about 100 O, and a uniform background cancels any charge. Its O are matched to the perfect film's by the least movement, which also names any vacant site, and a distance from the defect is from the nearest of that site and its H. r²SCAN and LAK are meta-GGAs, and HSE06 is a screened hybrid. A hyperfine coupling, as ESR or ENDOR sees it, is between the cell's one unpaired electron and a nucleus, with the atoms at rest, scalar relativity and no spin–orbit coupling. It has an isotropic (Fermi contact) part and a dipolar one, and its principal values include both. The core's polarisation is included for O, and left out for the metals. The nuclear g-factors are 5.586 for ¹H, −0.758 for ¹⁷O, 1.231 for ¹¹⁵In, 1.344 for ⁶⁹Ga and 0.350 for ⁶⁷Zn, from PySCF's table. An atom's spin is that within its own sphere, so the atoms' spins add up to less than one, and H's small sphere holds only about 37% of a neutral H atom's. The spread is the share of the atoms over which the spin lies, by the participation ratio of their spins' sizes. The pattern's standard deviation is that in field of all the ESR lines together, resolved splittings included, from the couplings of all the cell's In, Ga and H, taken as those isotopes, over all directions, at a g of 2 and in a much greater field. It isn't one line's width, and where one nucleus gives most of it, ESR may see separate lines. In, Ga and Zn count as bonded to O within 2.65, 2.35 and 2.5 Å, and to H within 2.45, 2.2 and 2.25, and H to O within 1.3. Such a form is almost never the stable one, and many sites have none. Of about 2,100, 99% lay over the mean of the two neighbouring charges in HSE06, and a neutral H atom by 1.7 to 3.2 eV. In eight small radicals in r²SCAN, each element's largest principal values were on average within 3% of those of PySCF with all electrons. In another, whose spin lies in a p orbital of O, r²SCAN's isotropic part there was 50% too large, and HSE06's 4%. At a Zn with spin in its d shell, the core's term that is left out can exceed the isotropic coupling. In six defects' cells in r²SCAN, four k-points moved the largest isotropic coupling by at most 3%, though in three the gap closed, so a larger cell, which wasn't tried, might not hold the electron so. LAK's and HSE06's values are at r²SCAN's structure, and would differ at their own. No second code has repeated a film. Against the largest principal values at ten nuclei, of interstitial Zn in ZnSe, H in CaF₂, muonium in MgO and the radicals ZnH, GaO and InO, HSE06's median miss was 5%, with eight within 30%, which passes our bars of 15% and three quarters. r²SCAN's was 5%, and LAK's 6%. But the only Ga and In among them, in GaO and InO, were 46 and 68% too small in HSE06, 30 and 44% in r²SCAN, and 10 and 12% in LAK. We found no measured coupling of a vacancy, or in a film."], "members": [{"note": "Its form is shallow in r²SCAN, and may ionise in a larger cell.", "r²SCAN": 17.0, "LAK": 16.0}, {"note": "Its form is shallow in r²SCAN, and may ionise in a larger cell.", "r²SCAN": 189.0, "LAK": 176.0, "HSE06": 172.0}, {"note": "Its form is shallow in r²SCAN, and may ionise in a larger cell.", "r²SCAN": 54.0, "LAK": 53.0, "HSE06": 45.0}, {"HSE06": 11.0}, {"r²SCAN": 16.0}, {"note": "Its form is a separate and much higher structure.", "HSE06": 9.0}, {"note": "Its form is shallow in r²SCAN, and may ionise in a larger cell.", "LAK": 9.0, "HSE06": 7.0}, {"r²SCAN": 5.0, "LAK": 6.0, "HSE06": 3.0}, {"note": "Its form is shallow in r²SCAN, and may ionise in a larger cell. Its form lies over another that a wider search found at its site.", "r²SCAN": 22.0, "HSE06": 18.0}, {"note": "Its form lies over another that a wider search found at its site.", "r²SCAN": 3.0, "LAK": 2.0, "HSE06": 2.0}, {"r²SCAN": 45.0, "LAK": 50.0, "HSE06": 35.0}, {"note": "Its form is shallow in r²SCAN, and may ionise in a larger cell.", "r²SCAN": 160.0, "LAK": 148.0, "HSE06": 148.0}, {"r²SCAN": 8.0, "LAK": 8.0, "HSE06": 7.0}, {"r²SCAN": 7.0, "LAK": 7.0, "HSE06": 6.0}, {"LAK": 9.0, "HSE06": 8.0}, {"note": "Its form is a separate and much higher structure."}, {"note": "Its form lies over another that a wider search found at its site.", "LAK": 9.0, "HSE06": 7.0}, {"r²SCAN": 8.0, "LAK": 8.0, "HSE06": 6.0}, {"note": "Its form lies over another that a wider search found at its site.", "r²SCAN": 4.0, "LAK": 6.0, "HSE06": 3.0}, {"r²SCAN": 114.0, "HSE06": 103.0}, {"r²SCAN": 4.0, "LAK": 4.0, "HSE06": 3.0}, {"note": "Its form lies over another that a wider search found at its site.", "r²SCAN": 95.0, "LAK": 92.0, "HSE06": 83.0}, {"note": "Its form is shallow in r²SCAN, and may ionise in a larger cell.", "r²SCAN": 58.0, "LAK": 62.0, "HSE06": 47.0}, {"note": "Its form is shallow in r²SCAN, and may ionise in a larger cell."}]}, {"quantity": "⁶⁷Zn's isotropic coupling at the metal with the most spin at charge 0 (with one electron trapped on metals), in MHz", "methods_and_checks": ["Plane-wave PAW DFT in VASP 6.6.1, with the potentials In_d, Ga_d_GW, Zn, O and H, at 450 eV, in a periodic amorphous cell of about 72 metal atoms, made self-consistent at the one k-point (¼, ¼, ¼). Each run begins with a rough one in PBEsol, which in a charged cell gives a BRMIX warning, as it starts from neutral atoms. Every run is a single point at a structure that r²SCAN relaxed in our DFT code, in a cell that a learned potential had quenched. A defect's structure is a minimum from a search about one site. It needn't be the lowest there, nor its charge the stable one. The cell has one defect for about 100 O, and a uniform background cancels any charge. Its O are matched to the perfect film's by the least movement, which also names any vacant site, and a distance from the defect is from the nearest of that site and its H. r²SCAN and LAK are meta-GGAs, and HSE06 is a screened hybrid. A hyperfine coupling, as ESR or ENDOR sees it, is between the cell's one unpaired electron and a nucleus, with the atoms at rest, scalar relativity and no spin–orbit coupling. It has an isotropic (Fermi contact) part and a dipolar one, and its principal values include both. The core's polarisation is included for O, and left out for the metals. The nuclear g-factors are 5.586 for ¹H, −0.758 for ¹⁷O, 1.231 for ¹¹⁵In, 1.344 for ⁶⁹Ga and 0.350 for ⁶⁷Zn, from PySCF's table. An atom's spin is that within its own sphere, so the atoms' spins add up to less than one, and H's small sphere holds only about 37% of a neutral H atom's. The spread is the share of the atoms over which the spin lies, by the participation ratio of their spins' sizes. The pattern's standard deviation is that in field of all the ESR lines together, resolved splittings included, from the couplings of all the cell's In, Ga and H, taken as those isotopes, over all directions, at a g of 2 and in a much greater field. It isn't one line's width, and where one nucleus gives most of it, ESR may see separate lines. In, Ga and Zn count as bonded to O within 2.65, 2.35 and 2.5 Å, and to H within 2.45, 2.2 and 2.25, and H to O within 1.3. Such a form is almost never the stable one, and many sites have none. Of about 2,100, 99% lay over the mean of the two neighbouring charges in HSE06, and a neutral H atom by 1.7 to 3.2 eV. In eight small radicals in r²SCAN, each element's largest principal values were on average within 3% of those of PySCF with all electrons. In another, whose spin lies in a p orbital of O, r²SCAN's isotropic part there was 50% too large, and HSE06's 4%. At a Zn with spin in its d shell, the core's term that is left out can exceed the isotropic coupling. In six defects' cells in r²SCAN, four k-points moved the largest isotropic coupling by at most 3%, though in three the gap closed, so a larger cell, which wasn't tried, might not hold the electron so. LAK's and HSE06's values are at r²SCAN's structure, and would differ at their own. No second code has repeated a film. Against the largest principal values at ten nuclei, of interstitial Zn in ZnSe, H in CaF₂, muonium in MgO and the radicals ZnH, GaO and InO, HSE06's median miss was 5%, with eight within 30%, which passes our bars of 15% and three quarters. r²SCAN's was 5%, and LAK's 6%. But the only Ga and In among them, in GaO and InO, were 46 and 68% too small in HSE06, 30 and 44% in r²SCAN, and 10 and 12% in LAK. We found no measured coupling of a vacancy, or in a film."], "members": [{"member": "cell 1, site 143, Zn 51 (3 O)", "note": "Its form is shallow in r²SCAN, and may ionise in a larger cell.", "r²SCAN": 481.0, "LAK": 502.0, "HSE06": 482.0}, {"note": "Its form is a separate and much higher structure.", "r²SCAN": 362.0, "LAK": 365.0, "HSE06": 385.0}], "agreement": {"all methods": {"on_each_member's_sign": {"agree": 2, "disagree": 0}, "on_each_pair's_order": {"agree": 1, "disagree": 0}}, "LAK against r²SCAN": {"on_each_member's_sign": {"agree": 2, "disagree": 0}, "on_each_pair's_order": {"agree": 1, "disagree": 0}, "mean_absolute_difference_as_percent_of_the_mean_size": 2.8, "mean_absolute_difference_in_changes_between_members_as_percent_of_their_mean_size": 15.1}, "HSE06 against r²SCAN": {"on_each_member's_sign": {"agree": 2, "disagree": 0}, "on_each_pair's_order": {"agree": 1, "disagree": 0}, "mean_absolute_difference_as_percent_of_the_mean_size": 2.8, "mean_absolute_difference_in_changes_between_members_as_percent_of_their_mean_size": 18.5}}}, {"quantity": "¹¹⁵In's isotropic coupling at the metal with the most spin at charge 0 (with one electron trapped on metals), in MHz", "methods_and_checks": ["Plane-wave PAW DFT in VASP 6.6.1, with the potentials In_d, Ga_d_GW, Zn, O and H, at 450 eV, in a periodic amorphous cell of about 72 metal atoms, made self-consistent at the one k-point (¼, ¼, ¼). Each run begins with a rough one in PBEsol, which in a charged cell gives a BRMIX warning, as it starts from neutral atoms. Every run is a single point at a structure that r²SCAN relaxed in our DFT code, in a cell that a learned potential had quenched. A defect's structure is a minimum from a search about one site. It needn't be the lowest there, nor its charge the stable one. The cell has one defect for about 100 O, and a uniform background cancels any charge. Its O are matched to the perfect film's by the least movement, which also names any vacant site, and a distance from the defect is from the nearest of that site and its H. r²SCAN and LAK are meta-GGAs, and HSE06 is a screened hybrid. A hyperfine coupling, as ESR or ENDOR sees it, is between the cell's one unpaired electron and a nucleus, with the atoms at rest, scalar relativity and no spin–orbit coupling. It has an isotropic (Fermi contact) part and a dipolar one, and its principal values include both. The core's polarisation is included for O, and left out for the metals. The nuclear g-factors are 5.586 for ¹H, −0.758 for ¹⁷O, 1.231 for ¹¹⁵In, 1.344 for ⁶⁹Ga and 0.350 for ⁶⁷Zn, from PySCF's table. An atom's spin is that within its own sphere, so the atoms' spins add up to less than one, and H's small sphere holds only about 37% of a neutral H atom's. The spread is the share of the atoms over which the spin lies, by the participation ratio of their spins' sizes. The pattern's standard deviation is that in field of all the ESR lines together, resolved splittings included, from the couplings of all the cell's In, Ga and H, taken as those isotopes, over all directions, at a g of 2 and in a much greater field. It isn't one line's width, and where one nucleus gives most of it, ESR may see separate lines. In, Ga and Zn count as bonded to O within 2.65, 2.35 and 2.5 Å, and to H within 2.45, 2.2 and 2.25, and H to O within 1.3. Such a form is almost never the stable one, and many sites have none. Of about 2,100, 99% lay over the mean of the two neighbouring charges in HSE06, and a neutral H atom by 1.7 to 3.2 eV. In eight small radicals in r²SCAN, each element's largest principal values were on average within 3% of those of PySCF with all electrons. In another, whose spin lies in a p orbital of O, r²SCAN's isotropic part there was 50% too large, and HSE06's 4%. At a Zn with spin in its d shell, the core's term that is left out can exceed the isotropic coupling. In six defects' cells in r²SCAN, four k-points moved the largest isotropic coupling by at most 3%, though in three the gap closed, so a larger cell, which wasn't tried, might not hold the electron so. LAK's and HSE06's values are at r²SCAN's structure, and would differ at their own. No second code has repeated a film. Against the largest principal values at ten nuclei, of interstitial Zn in ZnSe, H in CaF₂, muonium in MgO and the radicals ZnH, GaO and InO, HSE06's median miss was 5%, with eight within 30%, which passes our bars of 15% and three quarters. r²SCAN's was 5%, and LAK's 6%. But the only Ga and In among them, in GaO and InO, were 46 and 68% too small in HSE06, 30 and 44% in r²SCAN, and 10 and 12% in LAK. We found no measured coupling of a vacancy, or in a film."], "members": [{"note": "Its form is shallow in r²SCAN, and may ionise in a larger cell.", "r²SCAN": 2798.0, "LAK": 2794.0, "HSE06": 2997.0}, {"member": "cell 2, site 127, In 16 (3 O)", "r²SCAN": 5425.0, "LAK": 5448.0, "HSE06": 5619.0}, {"member": "cell 2, site 135, In 10 (3 O)", "r²SCAN": 6874.0, "LAK": 6971.0, "HSE06": 7035.0}, {"member": "cell 3, site 135, In 0 (2 O)", "r²SCAN": 6465.0, "LAK": 6741.0, "HSE06": 6785.0}, {"note": "Its form is shallow in r²SCAN, and may ionise in a larger cell. Its form lies over another that a wider search found at its site.", "r²SCAN": 4287.0, "LAK": 4222.0, "HSE06": 4783.0}, {"r²SCAN": 5536.0, "LAK": 5640.0, "HSE06": 5818.0}, {"member": "cell 4, site 97, In 18 (3 O)", "r²SCAN": 7469.0, "LAK": 7622.0, "HSE06": 7642.0}, {"member": "cell 5, site 116, In 16 (4 O and 1 H)", "note": "Its form is shallow in r²SCAN, and may ionise in a larger cell.", "r²SCAN": 2624.0, "LAK": 2547.0, "HSE06": 2758.0}, {"member": "cell 5, site 150, In 17 (3 O)", "r²SCAN": 6511.0, "LAK": 6582.0, "HSE06": 6715.0}, {"member": "cell 5, site 161, In 19 (3 O)", "r²SCAN": 7816.0, "LAK": 7918.0, "HSE06": 8192.0}, {"member": "cell 6, site 102, In 1 (3 O)", "r²SCAN": 6962.0, "LAK": 7085.0, "HSE06": 7246.0}, {"note": "Its form is a separate and much higher structure.", "r²SCAN": 5479.0, "LAK": 5793.0, "HSE06": 5793.0}, {"r²SCAN": 7301.0, "LAK": 7345.0, "HSE06": 7561.0}, {"member": "cell 7, site 148, In 21 (3 O)", "note": "Its form lies over another that a wider search found at its site.", "r²SCAN": 7097.0, "LAK": 7171.0, "HSE06": 7314.0}, {"r²SCAN": 4393.0, "LAK": 4501.0, "HSE06": 4700.0}, {"r²SCAN": 6996.0, "LAK": 6936.0, "HSE06": 7245.0}, {"member": "cell 8, site 152, In 11 (3 O)", "note": "Its form lies over another that a wider search found at its site.", "r²SCAN": 4792.0, "LAK": 4812.0, "HSE06": 5045.0}, {"member": "cell 8, site 152, from a later search, In 11 (3 O)", "note": "Its form is shallow in r²SCAN, and may ionise in a larger cell.", "r²SCAN": 6863.0, "LAK": 6931.0, "HSE06": 7205.0}], "agreement": {"all methods": {"on_each_member's_sign": {"agree": 18, "disagree": 0}, "on_each_pair's_order": {"agree": 146, "disagree": 6, "too_close_to_tell": 1}}, "LAK against r²SCAN": {"on_each_member's_sign": {"agree": 18, "disagree": 0}, "on_each_pair's_order": {"agree": 148, "disagree": 4, "too_close_to_tell": 1}, "mean_difference": 76.2, "mean_absolute_difference_as_percent_of_the_mean_size": 1.7, "mean_absolute_difference_in_changes_between_members_as_percent_of_their_mean_size": 6.6}, "HSE06 against r²SCAN": {"on_each_member's_sign": {"agree": 18, "disagree": 0}, "on_each_pair's_order": {"disagree": 3, "too_close_to_tell": 1}, "mean_difference": 265.0, "mean_absolute_difference_as_percent_of_the_mean_size": 4.5, "mean_absolute_difference_in_changes_between_members_as_percent_of_their_mean_size": 5.6}}}, {"quantity": "⁶⁹Ga's isotropic coupling at the metal with the most spin at charge 0 (with one electron trapped on metals), in MHz", "methods_and_checks": ["Plane-wave PAW DFT in VASP 6.6.1, with the potentials In_d, Ga_d_GW, Zn, O and H, at 450 eV, in a periodic amorphous cell of about 72 metal atoms, made self-consistent at the one k-point (¼, ¼, ¼). Each run begins with a rough one in PBEsol, which in a charged cell gives a BRMIX warning, as it starts from neutral atoms. Every run is a single point at a structure that r²SCAN relaxed in our DFT code, in a cell that a learned potential had quenched. A defect's structure is a minimum from a search about one site. It needn't be the lowest there, nor its charge the stable one. The cell has one defect for about 100 O, and a uniform background cancels any charge. Its O are matched to the perfect film's by the least movement, which also names any vacant site, and a distance from the defect is from the nearest of that site and its H. r²SCAN and LAK are meta-GGAs, and HSE06 is a screened hybrid. A hyperfine coupling, as ESR or ENDOR sees it, is between the cell's one unpaired electron and a nucleus, with the atoms at rest, scalar relativity and no spin–orbit coupling. It has an isotropic (Fermi contact) part and a dipolar one, and its principal values include both. The core's polarisation is included for O, and left out for the metals. The nuclear g-factors are 5.586 for ¹H, −0.758 for ¹⁷O, 1.231 for ¹¹⁵In, 1.344 for ⁶⁹Ga and 0.350 for ⁶⁷Zn, from PySCF's table. An atom's spin is that within its own sphere, so the atoms' spins add up to less than one, and H's small sphere holds only about 37% of a neutral H atom's. The spread is the share of the atoms over which the spin lies, by the participation ratio of their spins' sizes. The pattern's standard deviation is that in field of all the ESR lines together, resolved splittings included, from the couplings of all the cell's In, Ga and H, taken as those isotopes, over all directions, at a g of 2 and in a much greater field. It isn't one line's width, and where one nucleus gives most of it, ESR may see separate lines. In, Ga and Zn count as bonded to O within 2.65, 2.35 and 2.5 Å, and to H within 2.45, 2.2 and 2.25, and H to O within 1.3. Such a form is almost never the stable one, and many sites have none. Of about 2,100, 99% lay over the mean of the two neighbouring charges in HSE06, and a neutral H atom by 1.7 to 3.2 eV. In eight small radicals in r²SCAN, each element's largest principal values were on average within 3% of those of PySCF with all electrons. In another, whose spin lies in a p orbital of O, r²SCAN's isotropic part there was 50% too large, and HSE06's 4%. At a Zn with spin in its d shell, the core's term that is left out can exceed the isotropic coupling. In six defects' cells in r²SCAN, four k-points moved the largest isotropic coupling by at most 3%, though in three the gap closed, so a larger cell, which wasn't tried, might not hold the electron so. LAK's and HSE06's values are at r²SCAN's structure, and would differ at their own. No second code has repeated a film. Against the largest principal values at ten nuclei, of interstitial Zn in ZnSe, H in CaF₂, muonium in MgO and the radicals ZnH, GaO and InO, HSE06's median miss was 5%, with eight within 30%, which passes our bars of 15% and three quarters. r²SCAN's was 5%, and LAK's 6%. But the only Ga and In among them, in GaO and InO, were 46 and 68% too small in HSE06, 30 and 44% in r²SCAN, and 10 and 12% in LAK. We found no measured coupling of a vacancy, or in a film."], "members": [{"member": "cell 2, site 110, Ga 40 (3 O)", "note": "Its form is shallow in r²SCAN, and may ionise in a larger cell.", "r²SCAN": 2199.0, "LAK": 2286.0, "HSE06": 2278.0}, {"member": "cell 3, site 133, Ga 33 (3 O)", "note": "Its form is shallow in r²SCAN, and may ionise in a larger cell.", "r²SCAN": 1878.0, "LAK": 1936.0, "HSE06": 1968.0}, {"note": "Its form lies over another that a wider search found at its site.", "r²SCAN": 1666.0, "LAK": 1703.0, "HSE06": 1786.0}, {"member": "cell 6, site 84, Ga 28 (3 O)", "note": "Its form lies over another that a wider search found at its site.", "r²SCAN": 4288.0, "LAK": 4351.0, "HSE06": 4413.0}, {"member": "cell 8, site 99, Ga 42 (3 O)", "note": "Its form is shallow in r²SCAN, and may ionise in a larger cell."}]}]}